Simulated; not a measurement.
{"formula": "CsBi2", "space_group": "Fd-3m", "property": "relaxed structure and ground state", "method": {"name": "vdW-DF-cx", "program": "VASP 6.6.1", "in_general": "The crystal is relaxed with density functional theory in VASP, a plane-wave PAW code, using vdW-DF-cx, a nonlocal van der Waals functional, with spin. DFT starts from a learned potential's guess (PET-MAD or PET-OMat) where that lies near the starting structure, and from the starting structure too where the guess goes far. A few collinear magnetic orders are tried wherever a moment survives, and the relaxation keeps the starting symmetry unless such an order lowers it. All this is at 0 K, for perfectly ordered crystals, without zero-point energy, spin–orbit coupling or a Hubbard U. VASP gives the energies, forces and stresses, and our own optimiser moves the atoms and the cell, with the stress corrected for the finite cutoff."}, "structure": {"origin_choice": 2, "cell": {"a": 9.635}, "sites": [["Cs", "8a", 0.125, 0.125, 0.125], ["Bi", "16d", 0.5, 0.5, 0.5]], "relaxed_in": "vdW-DF-cx", "starting_structure": "a calculated one from the Materials Project", "before_relaxation": {"space_group": "Fd-3m", "origin_choice": 2, "cell": {"a": 9.759}, "sites": [["Cs", "8a", 0.125, 0.125, 0.125], ["Bi", "16d", 0.5, 0.5, 0.5]]}}, "values": {"volume_Å3_per_atom": 37.26, "density_g_per_cm3": 8.18, "formation_energy_eV_per_atom": -0.396, "band_gap_eV": 0.0, "magnetic_order": "none"}, "notes_on_the_results": {"notes": ["Relaxed CsBi₂: space group Fd-3m, 6 atoms in the primitive cell, 37.26 Å³ per atom, 8.18 g/cm³", "Neighbours: Cs has 12 Bi at 3.99 Å and 4 Cs at 4.17 Å. Bi has 6 Bi at 3.41 Å and 6 Cs at 3.99 Å.", "Formation energy: −0.396 eV per atom, from bcc Cs (space group Im-3m) and rhombohedral Bi (space group R-3m).", "The final k-mesh (8×8×8) was chosen by PBEsol single points in another DFT code, our DFT code, as the coarsest of those tried that came within 3 meV per atom and 0.03 GPa of a run with 27,000 points. A metal's energy can swing from one mesh to the next, so the next finer ones needn't come as near.", "Magnetism: no moments survive from a start with parallel spins.", "Band gap (vdW-DF-cx): none, so it is a metal. The density of states at the Fermi level, averaged over about 0.1 eV, is 0.46 per eV per atom. It comes from the bands on a denser k-mesh, of about 3,000 points, which leaves it uncertain by about 5%."]}, "run_times": {"this_calculation": ["The learned potential PET-OMat, finite-difference Hessian to precondition DFT's relaxation, 2 runs (6 atoms): 6 s each on 4 vCPUs (AMD EPYC).", "Our DFT code, PBEsol single point, 5 runs (6 atoms): from 4 s (7×7×7 k-mesh) to 2.5 min (30×30×30 k-mesh) on 4 vCPUs (Intel Xeon), summing to 2.9 min."]}}